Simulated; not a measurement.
{"material": "CuPd(110) on VB(111) (CrB structure)", "family": "metal films on borides", "design": {"metal": "CuPd(110)", "substrate": "VB(111)"}, "interface": "CuPd(110) on VB(111) (CrB structure)", "metal_structure": "caesium chloride", "model": "A clean film on a clean face, at 0 K. It is strained to a common cell with at least six of its atoms to a layer, and never to a smaller one or a multiple of that, even where the two lattices match, so it usually meets the face at many different sites. The work of adhesion is the work to part them, or twice the metal's surface energy if that is less. The contact angle follows from it by the Young–Dupré equation.", "method": "r²SCAN+rVV10 with PAW at 450 eV, in the DFT code. The learned potential PET-MAD searched for the face's reconstruction and the film's placing, and DFT relaxed the lowest that it found, with the ceramic's lower half held and the film's outer layers rigid. There is no dipole correction. Each material's crystal and surface energy, and an insulator's band edges, were calculated once beforehand, and aren't among this design's timed runs.", "check_against_measurements": {"summary": "The work of adhesion was compared with published wetting, mostly read at second hand (Samsonov 1973, Passerone 2006 and 2007, and others). Nearly all is of liquid drops, whose works were divided by 0.78, the median ratio of the liquids' measured tensions to the calculated surface energies. On 18 pairs, changes were 1.21 J/m² off, against 1.36 for predicting none. All 18 were calculated to wet fully, though 13 were measured at over 90°, perhaps on oxidised faces. Each value is then twice the metal's surface energy, whatever the substrate. With one disputed pair, Cu on TiB₂, the method is no better than predicting no change. The height is unchecked. Those pairs are all on TiB₂, ZrB₂ and HfB₂, so the other borides are unchecked, as are films of Sb, Bi and compounds.", "properties": {"work of adhesion": {"bar": "missed, with an error in a change of 1.21 J/m² where at most 0.45 was allowed, and 55% of signs right where 80% were needed", "least_change_taken_as_resolved": "1.3 J/m²"}}}, "known_limit": "The work to part is the strained film's, while the metal's surface energy is the unstrained one. The contact angle, the cap on the work of adhesion and any interface energy therefore mix the two, and may be biased where the strain changes the film's area by over 5%, as it does in this cell. The size of that bias wasn't calculated.", "warnings": ["The film is perfectly ordered, and none of its elements is let gather at a face. Its contact angle is only formal."], "work_of_adhesion_J_per_m2": 3.9, "work_to_part_J_per_m2": 4.1, "work_to_part_before_sides_relax_J_per_m2": 4.4, "work_to_part_by_PET_MAD_J_per_m2": 3.59, "given_back_as_sides_relax_J_per_m2": {"film": 0.21, "ceramic": 0.09}, "contact_angle_degrees": 0, "metal_surface_energy_J_per_m2": 1.95, "ceramic_surface_energy_mean_of_both_faces_J_per_m2": 3.82, "first_layer_above_highest_ceramic_atom_angstrom": 1.74, "first_layer_to_nearest_ceramic_atom": {"Cu–B": {"least_angstrom": 2.04, "mean_angstrom": 2.34, "film_atoms": 4, "film_atoms_near_the_least": 3, "near_means_within_angstrom": 0.35}, "Cu–V": {"least_angstrom": 2.36, "mean_angstrom": 2.51, "film_atoms": 4, "film_atoms_near_the_least": 4, "near_means_within_angstrom": 0.35}, "Pd–B": {"least_angstrom": 2.22, "mean_angstrom": 2.37, "film_atoms": 4, "film_atoms_near_the_least": 3, "near_means_within_angstrom": 0.35}, "Pd–V": {"least_angstrom": 2.57, "mean_angstrom": 2.65, "film_atoms": 4, "film_atoms_near_the_least": 4, "near_means_within_angstrom": 0.35}}, "in_the_top_angstrom_of_a_cell_of_the_bare_face": "2 B and 2 V", "area_angstrom2": 52.4, "film_principal_strains": [0.0693, -0.0145], "angle_as_laid_between_film_shortest_in_plane_bond_and_face_shortest_repeat_degrees": 52.3, "k_mesh": [5, 3, 1], "crystals": ["VB is indexed in Cmcm, with a = 3.025 Å, b = 7.993 Å, c = 2.954 Å, as DFT relaxed it. It started from the Crystallography Open Database's entry 2107291, which PET-MAD relaxed first.", "CuPd is indexed in Pm-3m, with a = 2.966 Å, as DFT relaxed it. It started from the Crystallography Open Database's entry 9008813, which PET-MAD relaxed first."], "structure_relaxed_by_PET_MAD": {"cell_angstrom": [[-3.203, 4.091, 0.0], [-6.415, -8.181, 0.0], [0.0, 0.0, 27.897]], "elements": ["B", "B", "B", "V", "V", "V", "V", "V", "V", "B", "B", "B", "B", "B", "B", "V", "V", "V", "V", "V", "V", "B", "B", "B", "B", "B", "B", "V", "V", "V", "V", "V", "V", "B", "B", "B", "B", "B", "B", "V", "V", "V", "V", "V", "V", "B", "B", "B", "B", "B", "B", "V", "V", "V", "V", "V", "V", "B", "B", "B", "Pd", "Pd", "Pd", "Pd", "Cu", "Cu", "Cu", "Cu", "Pd", "Pd", "Pd", "Pd", "Cu", "Cu", "Cu", "Cu", "Pd", "Pd", "Pd", "Pd", "Cu", "Cu", "Cu", "Cu", "Pd", "Pd", "Pd", "Pd", "Cu", "Cu", "Cu", "Cu"], "positions_angstrom": [[-5.313, -4.562, 5.5], [-3.172, 3.619, 5.5], [-4.243, -0.472, 5.5], [-5.368, -2.404, 5.672], [-6.438, -6.495, 5.672], [-4.297, 1.686, 5.672], [-7.436, -4.029, 6.098], [-2.092, 0.062, 6.098], [-3.163, -4.029, 6.098], [-7.548, -1.814, 6.079], [-2.204, 2.276, 6.079], [-3.275, -1.814, 6.079], [-8.468, -2.63, 7.49], [-3.124, 1.46, 7.49], [-4.195, -2.63, 7.49], [-5.376, -4.514, 7.68], [-3.235, 3.667, 7.68], [-4.306, -0.424, 7.68], [-6.374, -2.068, 8.067], [-7.444, -6.159, 8.067], [-2.1, -2.068, 8.067], [-7.543, -3.944, 8.267], [-2.199, 0.146, 8.267], [-3.27, -3.944, 8.267], [-4.208, -4.767, 9.541], [-8.481, -4.767, 9.541], [-3.137, -0.676, 9.541], [-5.378, -6.646, 9.714], [-3.236, 1.535, 9.714], [-4.307, -2.555, 9.714], [-5.302, -0.106, 10.135], [-6.37, -4.196, 10.135], [-1.028, -0.11, 10.13], [-6.468, -1.99, 10.305], [-7.539, -6.083, 10.298], [-2.197, -1.99, 10.3], [-7.408, -2.808, 11.601], [-2.067, 1.28, 11.592], [-3.141, -2.806, 11.596], [-4.299, -4.69, 11.781], [-8.568, -4.694, 11.772], [-3.232, -0.602, 11.774], [-5.308, -2.238, 12.205], [-6.37, -6.336, 12.181], [-4.235, 1.846, 12.194], [-5.405, -0.028, 12.362], [-6.462, -4.122, 12.364], [-1.124, -0.036, 12.348], [-6.323, -0.846, 13.691], [-7.379, -4.972, 13.653], [-2.043, -0.858, 13.669], [-7.522, -2.765, 13.808], [-2.154, 1.333, 13.789], [-3.25, -2.726, 13.792], [-5.28, -4.384, 14.205], [-3.134, 3.744, 14.134], [-4.203, -0.271, 14.172], [-5.375, -2.157, 14.417], [-6.434, -6.319, 14.354], [-4.323, 1.9, 14.398], [-5.727, 0.33, 16.172], [-11.526, -4.716, 15.932], [-6.597, -2.484, 16.247], [-10.756, -1.025, 15.878], [-8.205, -0.499, 16.552], [-7.373, 2.29, 16.183], [-9.238, -3.119, 16.197], [-9.756, -6.634, 16.178], [-7.757, 1.116, 18.362], [-3.736, -0.06, 18.196], [-8.576, -2.11, 18.373], [-9.425, -4.955, 18.142], [-6.208, -0.977, 18.319], [-5.305, 2.019, 18.173], [-6.95, -4.13, 18.257], [-11.063, -2.928, 18.051], [-5.763, 0.528, 20.3], [-11.374, -4.585, 20.3], [-6.566, -2.539, 20.3], [-10.571, -1.517, 20.3], [-8.167, -0.494, 20.3], [-7.364, 2.574, 20.3], [-8.97, -3.562, 20.3], [-9.773, -6.63, 20.3], [-7.766, 1.04, 22.397], [-3.76, 0.017, 22.397], [-8.568, -2.028, 22.397], [-9.372, -5.096, 22.397], [-6.164, -1.005, 22.397], [-5.361, 2.063, 22.397], [-6.967, -4.073, 22.397], [-10.973, -3.051, 22.397]]}, "structure_relaxed_by_DFT": {"cell_angstrom": [[-3.203, 4.091, 0.0], [-6.415, -8.181, 0.0], [0.0, 0.0, 27.897]], "elements": ["B", "B", "B", "V", "V", "V", "V", "V", "V", "B", "B", "B", "B", "B", "B", "V", "V", "V", "V", "V", "V", "B", "B", "B", "B", "B", "B", "V", "V", "V", "V", "V", "V", "B", "B", "B", "B", "B", "B", "V", "V", "V", "V", "V", "V", "B", "B", "B", "B", "B", "B", "V", "V", "V", "V", "V", "V", "B", "B", "B", "Pd", "Pd", "Pd", "Pd", "Cu", "Cu", "Cu", "Cu", "Pd", "Pd", "Pd", "Pd", "Cu", "Cu", "Cu", "Cu", "Pd", "Pd", "Pd", "Pd", "Cu", "Cu", "Cu", "Cu", "Pd", "Pd", "Pd", "Pd", "Cu", "Cu", "Cu", "Cu"], "positions_angstrom": [[-5.313, -4.562, 5.5], [-3.172, 3.619, 5.5], [-4.243, -0.472, 5.5], [-5.368, -2.404, 5.672], [-6.438, -6.495, 5.672], [-4.297, 1.686, 5.672], [-7.436, -4.029, 6.098], [-2.092, 0.062, 6.098], [-3.163, -4.029, 6.098], [-7.548, -1.814, 6.079], [-2.204, 2.276, 6.079], [-3.275, -1.814, 6.079], [-8.468, -2.63, 7.49], [-3.124, 1.46, 7.49], [-4.195, -2.63, 7.49], [-5.376, -4.514, 7.68], [-3.235, 3.667, 7.68], [-4.306, -0.424, 7.68], [-6.374, -2.068, 8.067], [-7.444, -6.159, 8.067], [-2.1, -2.068, 8.067], [-7.543, -3.944, 8.267], [-2.199, 0.146, 8.267], [-3.27, -3.944, 8.267], [-4.208, -4.767, 9.541], [-8.481, -4.767, 9.541], [-3.137, -0.676, 9.541], [-5.378, -6.646, 9.714], [-3.236, 1.535, 9.714], [-4.307, -2.555, 9.714], [-5.302, -0.103, 10.128], [-6.369, -4.193, 10.128], [-1.028, -0.104, 10.124], [-6.47, -1.985, 10.306], [-7.541, -6.077, 10.301], [-2.199, -1.985, 10.303], [-7.408, -2.807, 11.584], [-2.068, 1.284, 11.582], [-3.143, -2.803, 11.577], [-4.306, -4.684, 11.766], [-8.574, -4.689, 11.767], [-3.24, -0.589, 11.767], [-5.311, -2.229, 12.186], [-6.367, -6.327, 12.163], [-4.241, 1.856, 12.177], [-5.414, -0.021, 12.344], [-6.467, -4.117, 12.348], [-1.133, -0.028, 12.33], [-6.333, -0.83, 13.684], [-7.376, -4.966, 13.631], [-2.049, -0.845, 13.652], [-7.52, -2.749, 13.772], [-2.162, 1.352, 13.776], [-3.251, -2.71, 13.75], [-5.286, -4.356, 14.204], [-3.132, 3.767, 14.125], [-4.201, -0.249, 14.155], [-5.377, -2.143, 14.402], [-6.438, -6.316, 14.341], [-4.345, 1.918, 14.393], [-5.754, 0.297, 16.125], [-11.541, -4.671, 15.913], [-6.593, -2.524, 16.214], [-10.781, -1.034, 15.85], [-8.203, -0.54, 16.535], [-7.371, 2.273, 16.13], [-9.236, -3.1, 16.176], [-9.79, -6.62, 16.155], [-7.738, 1.102, 18.289], [-3.728, -0.094, 18.123], [-8.569, -2.136, 18.328], [-9.43, -4.945, 18.076], [-6.201, -1.001, 18.266], [-5.286, 1.99, 18.118], [-6.934, -4.151, 18.209], [-11.078, -2.924, 18.02], [-5.76, 0.513, 20.221], [-11.372, -4.6, 20.221], [-6.563, -2.554, 20.221], [-10.569, -1.532, 20.221], [-8.164, -0.509, 20.221], [-7.361, 2.559, 20.221], [-8.967, -3.577, 20.221], [-9.77, -6.645, 20.221], [-7.763, 1.025, 22.318], [-3.757, 0.002, 22.318], [-8.566, -2.043, 22.318], [-9.369, -5.111, 22.318], [-6.162, -1.02, 22.318], [-5.359, 2.047, 22.318], [-6.965, -4.088, 22.318], [-10.97, -3.066, 22.318]]}, "work_of_adhesion_is_capped": "The calculated work to part is larger than the metal's own work of cohesion, so the work of adhesion is the latter. The work to part is the interface's, and a margin of under about 0.1 J/m² doesn't settle which would break first.", "run_times": ["search of a film's placings with PET-MAD (92 atoms): 93 s on 16 vCPUs (AMD EPYC).", "r²SCAN+rVV10 relaxation of a slab, 5 runs (32 to 92 atoms): 32 to 191 s each on 16 vCPUs (AMD EPYC, Intel Xeon)."]}